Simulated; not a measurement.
{"formula": "CaAuSb", "space_group": "P6_3/mmc", "property": "optical response and colour of a metal", "method": {"name": "r²SCAN", "program": "dft", "known_error": "In our tests on 21 metals, its reflectance near 633 nm missed the measured one by 4 percentage points in the median, but by 19 to 28 in copper, TiN and AuAl₂, and in an earlier test by 38 in VN."}, "notes": ["The spectrum is that of independent particles, without local fields or spin–orbit coupling. The free electrons' damping isn't calculated, but taken as 0.1 eV. The transitions between bands are smeared by 0.1 eV, and their lifetimes, which would smooth peaks and dips, are left out.", "A reflectance is a flat surface's at normal incidence, and the colour is that of its mirror reflection in daylight. They and ε are means over polarisations. The film is free-standing and has that mean ε, and the sunlight is AM1.5G. The sphere is far smaller than the wavelength, and a value for a range is a mean over photon energy. The dip is the lowest clear local minimum from 390 to 750 nm, and its place is only rough.", "r²SCAN puts the filled d bands of Au too high, so any transitions from them begin too low, in a true metal by some tenths of an eV.", "The remaining notes are on the crystal's structure and ground state.", "A real form can lie above another if it is made at high pressure or temperature. DFT can also misrank two forms, as r²SCAN puts rutile above anatase, and hcp Co above bcc."], "caution": "Some of these results are doubtful; see the notes after them.", "values": {"unscreened_plasma_energy_of_free_electrons_eV": null, "polarisation_of_plasmon_and_onset": "none, as they are those of the mean ε", "lowest_plasmon_eV": null, "interband_onset_eV": null, "reflectance_percent": {"450 nm": 48, "550 nm": 53, "633 nm": 53, "650 nm": 54}, "permittivity_at_633_nm": {"ε1": 11, "ε2": 24}, "dip_in_reflectance": {"wavelength_nm": 460, "reflectance_percent": 47}, "interband_ε2": {"0.5 eV": 12, "0.75 eV": 10, "1 eV": 7.5, "1.25 eV": 6.3, "1.5 eV": 6.8, "2 eV": 23, "3 eV": 15, "5 eV": 5.9}, "colour_CIELAB": {"L*": 77, "a*": 0, "b*": 3, "C*": 3}, "sunlight_absorbed_by_an_opaque_piece_percent": 53, "daylight_through_a_10_nm_film_percent": 20, "width_of_hyperbolic_range_eV": 0.0, "absorption_of_a_small_sphere_in_water_um2_per_um3": {"400 to 700 nm": 13, "700 to 1350 nm": 2.0}, "mean_interband_ε2_from_800_to_2500_nm": 8.2}, "structure": {"cell": {"a": 4.651, "c": 8.211}, "sites": [["Ca", "2a", 0, 0, 0], ["Au", "2c", "1/3", "2/3", 0.25], ["Sb", "2d", "1/3", "2/3", 0.75]], "relaxed_in": "r²SCAN", "starting_structure": "a measured one from the Crystallography Open Database"}, "ground_state": {"method": "r²SCAN", "program": "dft", "energy_above_hull_meV_per_atom": 6, "magnetic_order": "none"}, "notes_on_the_results": {"notes": ["In this method it is a semimetal, whose few free carriers depend on how the Fermi level is smeared. Their plasma energy comes out about 1.4 eV (1.7 across c and 0.5 along c), which is too rough to count as a value, and the plasmon gets none either.", "Up to 8 eV, the mean ε₂ of the transitions between bands has local peaks of 12 at 0.6 eV and 26 at 1.8 eV. It is already over 1 at 0.3 eV, the lowest energy that is looked at, so no onset is given.", "At 633 nm, depending on the polarisation, it reflects 51% across c and 58% along c, a contrast of 7 points.", "The absorption of a small sphere of it in water has no strong, clear peak between 0.5 and 5 eV, but rises to 67 μm² per μm³ by 5 eV. The sphere's plasmon needs ε₁ near −3.5 and a small ε₂.", "From 3.97 eV to 8 eV, the highest that is looked at, ε₁ is negative for one polarisation and positive for another, and that is the widest of several such stretches. But to count as hyperbolic it has to be larger in size than ε₂ in both, and no such range is 0.05 eV wide. Within that stretch it comes nearest at 4.92 eV, where ε is −4.3 + 6.8i across c and 3.8 + 4.5i along c.", "The remaining notes are on the crystal's structure and ground state.", "Its volume ends 7% larger than in the measured structure from which it began, which is beyond the usual error.", "The crystal lies 6 meV per atom above another structure of this formula, one from OQMD in space group P6_3mc."]}, "run_times": {"this_property": ["r²SCAN single point with independent-particle optics (6 atoms, 600 k-points, 53 empty bands): 21 min on 4 vCPUs (AMD EPYC)."]}}